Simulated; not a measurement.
{"material": "amorphous Ca₂La₂O₅ on GaN", "family": "amorphous insulators on GaN and silicon carbide", "design": {"channel": "GaN", "host": "La", "guest": "Ca", "share": 0.5, "nitrogen": 0}, "what": "band alignment of amorphous Ca₂La₂O₅ on GaN(0001)", "method": "The line-up is the mean of 10 stacks in r²SCAN, and the insulator's edges are the median of 6 vibrating cells in dielectric-dependent PBE0. All were quenched with the learned potential PET-MAD. The channel's edges are HSE06's, with spin–orbit coupling. The code is our DFT code, but for the channel's lattice and spin–orbit shift and the permittivity, which are VASP's. The interfaces are abrupt, with no interlayer. A stack has a gap if r²SCAN gives it over 0.3 eV at its one k-point. The others are averaged in, and the barriers are unsound if they are the majority. The optical permittivity is from r²SCAN in VASP.", "check_against_measurements": {"summary": "Barriers for holes were compared with 18 photoemission values from three groups, mostly of simple oxides on GaN. A change of insulator within one group's values was 0.63 eV off, against 1.03 eV for predicting no change, but among the metal oxides alone it was hardly better than predicting no change. Barriers for electrons failed the same check (1.6 eV off, no better than no change), and oxynitrides, the interface's own dipole and the other properties are unchecked.", "properties": {"barrier for holes": {"bar": "missed, with an error in a change of 0.63 eV, where 0.5 was allowed and predicting no change gives 1.03", "least_change_taken_as_resolved": "0.65 eV"}}, "failed": {"barrier for electrons": "an error in a change of 1.63 eV, against a bar of 0.50 and 1.60 for predicting no change"}}, "known_limit": "Against 12 measured cases on GaN and SiC, ten of this method's conduction edges were within about 0.8 eV, as often high as low. MgO's was about 3 eV too low, and that of an oxide of Al and Ti 1.5 eV too high. So a change in the barrier for electrons between insulators was no better than predicting none.", "caveats": ["By our own rule, a cell is partly crystallised if its cations' strongest Bragg peak is over half a perfect crystal's. Glassy ones have 0.15 to 0.4 of it, and some lie between.", "The hybrid's gaps of these glasses can miss those of real films by about 2 eV either way. Silica's is 9.9 eV against a measured 8.9 (Afanas'ev and Stesmans, 2000), and MgO's barriers on GaN are 2.3 eV for holes and 0.1 for electrons, against a measured 1.2 and 2.8 (Supardan and colleagues, 2019)."], "against_photoemission": "This very pair wasn't compared. In the check's La₂O₃ on GaN, the barrier for holes is 0.97 eV below one group's measured value. This design may miss by another amount.", "percent_of_stacks_with_a_gap": 100.0, "channel_gap_ev": 3.154, "values": {"electron_barrier_ev": 1.587, "hole_barrier_ev": 0.315, "insulator_gap_ev": 5.056, "density_g_cm3": 4.47, "optical_permittivity": 3.623}, "standard_errors_of_sampling": {"electron_barrier_ev": 0.142, "hole_barrier_ev": 0.119, "insulator_gap_ev": 0.112, "density_g_cm3": 0.034, "optical_permittivity": 0.024}, "partly_crystallised_but_counted_with_the_rest": {"stacks": "0 of 10", "cells_of_the_glass": "0 of 6"}, "definitions": "The barrier for holes is the channel's valence edge less the insulator's, and that for electrons is the insulator's conduction edge less the channel's. By our own rule, the glass's valence edge passes over one filled level for every 20 anions, which in oxides usually puts it 0.2 to 0.7 eV under the highest, and with nitrogen can put it further. Its conduction edge passes over up to as many empty levels that are spread over fewer than ten atoms.", "run_times": ["r²SCAN and HSE06 on the channel's crystal in our DFT code (4 atoms): 11 s on 16 vCPUs (Intel Xeon).", "melt, quench and vibrations of the glass with PET-MAD, 6 runs (99 atoms): 1,906 to 2,664 s each on 4 vCPUs (AMD EPYC).", "r²SCAN relaxation of the glass in our DFT code, 6 runs (99 atoms): 201 to 595 s each on 16 vCPUs (AMD EPYC).", "levels of the glass in our DFT code, once with HSE06 and twice with dielectric-dependent PBE0, 6 runs (99 atoms): 333 to 953 s each on 16 vCPUs (AMD EPYC, Intel Xeon).", "melt and quench of the insulator on the channel with PET-MAD, 10 runs (285 atoms): 724 to 1,442 s each on 16 vCPUs (AMD EPYC, Intel Xeon).", "r²SCAN relaxation of the stack in our DFT code, 10 runs (375 atoms): 746 to 1,560 s each on 16 vCPUs (AMD EPYC, Intel Xeon)."]}